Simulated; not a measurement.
{"formula": "Ti2S3", "space_group": "C2/m", "property": "surface energy and work function", "of": {"face": "(0 1 0)", "termination": "TiS2, with Ti2S2 at 1.75 Å beneath it as cut"}, "method": {"name": "r²SCAN on a slab", "program": "dft", "known_error": "In our r²SCAN tests on four faces of Fe and Ni, work functions were 0.25 to 1.0 eV too low, and Fe's mean surface energy matched measurement; other magnets' are untested."}, "notes": ["The slab was started in the crystal's magnetic order, and no other was tried at the face.", "The surface stress is rough: in our test on one face of a metal, it went from 0.8 to 1.9 N/m with the mesh and the thickness.", "The cut breaks 11.8 Ti–S (2.40 Å) bonds per nm², for the two new faces together.", "The slab is bare and stoichiometric. A learned potential (PET-OMat) chose its cut and starting positions, from which r²SCAN relaxed it. A reconstruction may have been missed, and no other thickness was tried.", "The remaining notes are on the crystal's structure and ground state.", "The crystal lies 22 meV per atom above another structure of this formula, one built by analogy with a form of Hf₂Se₃, in space group Cc."], "caution": "Some of these results are doubtful; see the notes after them.", "values": {"surface_energy_J_per_m2": 0.58, "work_function_eV": 4.59, "tensile_surface_stress_averaged_over_directions_N_per_m": 0.0, "outer_atoms_move_out_from_slab_middle_A": {"S": 0.08, "Ti": -0.53}}, "structure": {"cell": {"a": 5.955, "b": 10.313, "c": 6.026, "beta": 109.14}, "sites": [["Ti", "2a", 0, 0, 0], ["Ti", "2d", 0, 0.5, 0.5], ["Ti", "4g", 0, 0.3257, 0], ["S", "4i", 0.2526, 0, 0.7553], ["S", "8j", 0.2498, 0.333, 0.7437]], "relaxed_in": "r²SCAN", "starting_structure": "a calculated one from the Materials Project", "slab": {"atoms": 40, "thickness_A": 10.3, "surface_cell": {"a": 5.96, "b": 11.56, "gamma": 100.0}}}, "ground_state": {"method": "r²SCAN", "program": "dft", "energy_above_hull_meV_per_atom": 22, "magnetic_order": "antiferromagnetic", "kind_of_order_is_decided_in_this_method": false}, "notes_on_the_results": {"notes": ["Those differ slightly, which adds to the error of any difference between the runs, and can by itself fail a check.", "The remaining notes are on the crystal's structure and ground state.", "The magnetic order is undecided, since the lowest states are too close to rank with confidence. Only some starts reach its moments, and DFT often gives such a metal moments that the real one lacks, so this one's may not be real."]}, "run_times": {"this_property": ["The learned potential PET-OMat, first guess at the structure, which DFT may not use (20 atoms): 10 s on 4 vCPUs (AMD EPYC).", "The learned potential PET-OMat, screening and relaxations of candidate slabs, 5 runs: from 19 s (at most 96 atoms) to 3.8 min (at most 96 atoms, 12 faces) on 16 vCPUs (AMD EPYC), summing to 13 min.", "r²SCAN relaxation in a fixed cell (100 atoms, 12 k-points, spin-polarised, cell with vacuum, 10 steps): 15 min on 16 vCPUs (AMD EPYC).", "r²SCAN single point, 9 runs (spin-polarised): from 2.0 min (20 atoms, 648 k-points) to 11 min (100 atoms, 24 k-points, cell with vacuum) on 16 vCPUs (AMD EPYC), summing to 36 min.", "r²SCAN relaxation in a fixed cell, 2 runs (spin-polarised, cell with vacuum): 38 min (40 atoms, 28 k-points, 8 steps) and 95 min (100 atoms, 12 k-points, 7 steps) on 16 vCPUs (AMD EPYC).", "Together these used 52 vCPU-hours.", "These runs were for 3 cuts of its faces together."]}}